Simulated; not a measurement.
{"formula": "NiAsO2", "space_group": "R-3m", "property": "magnetic ordering temperature, exchange couplings and magnons", "method": {"name": "r²SCAN linear response, with a classical Monte Carlo", "program": "The DFT code and UppASD 6.0.2"}, "notes": ["The spins are turned slightly, with all the electrons free to relax, and the energy is mapped on E = −Σ J e·e over pairs of unit vectors, so a positive J favours parallel spins.", "The response leaves out the U with which the crystal was relaxed.", "The Curie–Weiss temperature is much rougher than an ordering temperature, and can have the wrong sign where couplings compete.", "A coupling's neighbours are the number of such pairs that an atom of its first site has, on average.", "The remaining notes are on the crystal's structure and ground state.", "r²SCAN+U can choose the wrong magnetic order, or give one to a crystal that really has none."], "caution": "Some of these results are doubtful; see the notes after them.", "values": {"curie_temperature_K": 75, "mean_field_temperature_K": 96, "curie_weiss_temperature_K": 96, "model_keeps_the_order": true, "magnon_bandwidth_meV": 47, "mean_spins_with_what_they_induce_μB": {"Ni": 1.72}, "chief_couplings": [{"pair": "Ni–Ni", "distance_Å": 2.99, "neighbours": 6, "J_meV": 0.98}, {"pair": "Ni–Ni", "distance_Å": 5.17, "neighbours": 6, "J_meV": 1.22}, {"pair": "Ni–Ni", "distance_Å": 5.97, "neighbours": 6, "J_meV": -0.62}, {"pair": "Ni–Ni", "distance_Å": 6.17, "neighbours": 6, "J_meV": 2.75}, {"pair": "Ni–Ni", "distance_Å": 6.85, "neighbours": 6, "J_meV": 0.87}, {"pair": "Ni–Ni", "distance_Å": 7.48, "neighbours": 12, "J_meV": -0.44}]}, "structure": {"cell": {"a": 2.986, "c": 17.77}, "sites": [["Ni", "3a", 0, 0, 0], ["As", "3b", 0, 0, 0.5], ["O", "6c", 0, 0, 0.3942]], "relaxed_in": "r²SCAN+U (U = 2.4 eV on Ni)", "starting_structure": "a calculated one from the Alexandria database"}, "ground_state": {"method": "r²SCAN+U", "program": "dft", "energy_above_hull_meV_per_atom": 308, "magnetic_order": "ferromagnetic"}, "notes_on_the_results": {"notes": ["An oxide or a halide without a gap is often a false metal, whose couplings can be far from the real crystal's.", "In this calculation it is a metal.", "All of one atom's couplings add up to: Ni +24.7 meV. The model fades them out between 12 and 24 Å, and each sum is of the faded ones, though the chief couplings are given whole.", "In the model this order is stable against every small turn, so no spiral, canting or other order lies lower.", "Couplings that oppose this order cancel 42% of those that favour it. The Monte Carlo's figure is sensitive to errors in that share.", "The magnons are from linear spin-wave theory without anisotropy, and the stiffness D of ħω = Dq² is 120 meV Å², the geometric mean of three principal values that run from 76 to 290. That is an exchange stiffness A of 1.8 pJ/m. But the long waves depend too much on distant couplings for that to be given as a value. The higher magnons would be broadened by the electrons' spin flips.", "The response is on a k-mesh of 2,646 points, with a smearing of 0.1 eV.", "A metal's distant couplings converge slowly. In our test on 142 metals of up to 16 atoms, by the force theorem, a k-mesh 1.5 times as fine, with the couplings faded out by 36 Å, changed the mean-field temperature by a median 1%. It changed those stiffnesses and magnon speeds that we would give as values by a median 3%, and one in ten by over 14%, and it reversed the order's stability against small turns in 9 of the metals.", "The remaining notes are on the crystal's structure and ground state.", "The crystal comes out as a metal with its U, which suits insulators: a U favours moments, and an order of charges or orbitals that would open a gap can be missed."]}, "run_times": {"this_property": ["r²SCAN single point (4 atoms, 432 k-points, spin-polarised, light settings): 8 s on 4 vCPUs (AMD EPYC).", "r²SCAN single point with exchange couplings (4 atoms, 2,646 k-points, spin-polarised): 6.1 min on 4 vCPUs (Intel Xeon).", "UppASD, classical Heisenberg Monte Carlo temperature scan with the model's ground state and spin waves (1 spin and 634 couplings per cell, supercells of some thousands of spins): 5.1 min on 4 vCPUs (Intel Xeon).", "Together these used 45 vCPU-minutes."]}}